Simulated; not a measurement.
{"title": "On amorphous Al₂O₃ with 7.2 F per nm², AlCl₃ hands one Cl to one Al atom, and leaves with one of the surface's halogen atoms", "sort": "barrier of a ligand exchange", "process": "A model of a step in thermal atomic layer etching. Materials and reagents are varied systematically, so this pair needn't be a known or workable etch.", "equation": "F* + AlCl₃ → Cl* + AlFCl₂", "notation": "A star marks what is bound to the surface. Each gas is the one written molecule, though some would condense or form dimers, as those of Al and Ga do strongly.", "surface": "amorphous Al₂O₃ with 7.2 F per nm². The reacting atom is one of the top Al atoms, chosen for its bonds to F. It starts with 2 O and 2 F as neighbours, of which 1 F is terminal. Only paths that hand the ligand to that atom were searched.", "series": [{"series": "On fluorides and fluorinated surfaces, AlCl₃ hands one Cl to a metal atom, and leaves with one of the surface's halogen atoms", "what_changes": "the surface", "here": "amorphous Al₂O₃ with 7.2 F per nm²"}, {"series": "On surfaces of Al₂O₃ that end in a halide, AlCl₃ hands one Cl to a metal atom, and leaves with one of the surface's halogen atoms", "what_changes": "the face or the site", "here": "amorphous Al₂O₃ with 7.2 F per nm²"}, {"series": "On amorphous Al₂O₃ with 7.2 F per nm², a reagent hands one Cl to one Al atom, and leaves with one of the surface's halogen atoms", "what_changes": "the reagent", "here": "AlCl₃"}, {"series": "On amorphous Al₂O₃ with 7.2 F per nm², MCl₃ hands one Cl to one Al atom, and leaves with one of the surface's halogen atoms", "what_changes": "the central atom M", "here": "Al"}, {"series": "On amorphous Al₂O₃ with 7.2 F per nm², a compound of Al hands one Cl to one Al atom, and leaves with one of the surface's halogen atoms", "what_changes": "the ligands that stay", "here": "AlCl₃"}, {"series": "On amorphous Al₂O₃ with 7.2 F per nm², AlL₃ hands one L to one Al atom, and leaves with one of the surface's halogen atoms", "what_changes": "the ligand L", "here": "Cl"}], "method": {"slab": "The slab was cut from a glass that the learned potential PET-MAD-S 1.6 quenched from the melt, and that r²SCAN+rVV10 relaxed to zero stress. Its lower part is held, and carries three split water molecules. That potential placed the water, and annealed the slab, and r²SCAN+rVV10 then chose among several forms. The top's F atoms took the places of the hydroxyls from four split water molecules. A search with that potential then led to a lower form of its top, which DFT confirmed and relaxed. For this record DFT relaxed all but the 52 held atoms of the slab's 103 (Al₃₆H₆O₅₃F₈), in a periodic cell of 10.36 by 10.70 Å at 90° (1.11 nm²) that is 27.5 Å high.", "dft": "Plane-wave PAW DFT, with a cutoff of 570 eV (around which the plane waves fade out), the Γ point alone, Gaussian smearing of 0.02 eV and a dipole correction. Each gas is one molecule in a box, at the same cutoff. Structures were converged on r²SCAN+rVV10's own forces, to 0.03 eV/Å unless a doubt says otherwise, by our optimiser, in which a learned potential only chooses the next point. Each energy is then a single point with a search for lower electronic states, magnetic ones included. The values in HSE06-D3(BJ), rev-vdW-DF2, RPBE and ωB97M-V are such single points on r²SCAN+rVV10's structures, and not those methods' own minima or saddles. RPBE has no dispersion term, so can put a state that dispersion binds, as it does a large adsorbed molecule, far too high.", "search": "Paths were searched with the potential PET-MAD (PET-MAD-S 1.6, learned from r²SCAN without spin), with D3(BJ) added. From 39 choices of reacting atoms it relaxed 218 poses with the bonds half made, tried to climb from 41 of them to saddles, and drove the bonds from 20 other starts, and found 20 paths, repeats included. The choices were of these sorts: Al goes to a terminal F of the same Al atom; Al goes to a terminal F that isn't bonded to that Al atom; Al goes to a bridging F of the same Al atom; Al goes to a bridging F that isn't bonded to that Al atom. 6 of the lowest paths were then tried in DFT. The record gives one that runs downhill from the gas if there is one, and otherwise the lowest, preferring those without side reactions. Each saddle has a negative curvature in DFT, and was followed down on both sides. A lower path, or another reaction altogether, may exist. Any barrier between the gas and the path's start wasn't searched for in DFT. Where a path's products lie above its saddle, it was ranked mostly by their energy in the potential. The potential also searched for deeper bound states, from about 30 starts in which the ligand had already passed. In r²SCAN+rVV10, none had a rise to the products over 0.1 eV above the path's largest.", "zero_point_terms": "They are harmonic, from the vibrations of 13 atoms at and around the reacting bonds, with all the others held.", "warnings": "The optimiser's points go through the program's interface for dynamics, which can warn of a trajectory's energy whenever the search jumps to an unrelated structure. A real change of electronic state at a given structure shows against its single point, and is then listed as a doubt."}, "known_errors": ["This sort missed our check against the temperatures at which chlorosilanes begin to exchange Cl for F on fluoride powders, which tests only an order. Over 14 cases, the path's highest point over the free reagent in r²SCAN+rVV10 put 16 of 22 like pairs (73%) in the measured order, where the mark was 75% and chance gives 50%. No other reagent or sort of surface was tested. Si(CH₃)₄, which doesn't react, lay above SiCl₄ on 5 of the 5 fluorides that have both values, where the mark was 5 of 6. No single step's measured barrier was found.", "A search with twice the effort and another seed led DFT to a highest saddle or a product over 0.1 eV lower in 8 of 28 repeated cases (by up to 1.19 eV), and to another sort of outcome in 3. On bare oxides alone, it found a lower one in 4 of 7. A finer k-mesh changed 14 cases' energies by 0.003 eV on average (0.4% of their mean size), and by at most 0.01.", "Molecules and crystals passed our check of the changes between like cases, against measured or tabulated enthalpies, which include the vibrations that these energies lack. r²SCAN+rVV10's mean errors, with their shares of the enthalpies' mean size, were 0.17 eV (5%) for 19 sublimations of halides, 0.10 eV (9%) for 13 gaseous dimers and adducts, 0.31 eV (33%) for 9 gas reactions that each exchange two to four F for Cl (half of it from InF₃ alone) and 0.33 eV (35%) for 4 reactions that form gaseous acetylacetonates. In the first two groups its values mostly lie above the enthalpies. On r²SCAN+rVV10's structures the four shares were 4, 8, 50 and 52% in HSE06-D3(BJ); 11, 10, 39 and 46% in rev-vdW-DF2; 43, 42, 41 and 53% in RPBE; 4, 5, 35 and 24% in ωB97M-V.", "Energies are electronic ones, extrapolated to no smearing, with no zero-point, thermal or entropy terms and no spin–orbit coupling. They hold for this slab and coverage, and the slab's size wasn't varied for this case."], "doubts": ["This is one patch of 1.1 nm² of one glass, whose sites differ from each other and from other patches'."], "reacting_bonds": {"site_and_mechanism": "Al goes to a terminal F that isn't bonded to that Al atom", "bonds_to_form": ["Cl106–Al84", "Al104–F102"], "bonds_to_break": ["Al104–Cl106"], "bonds_free_to_break_or_stay": ["F102–Al75"]}, "outcome": "Two saddles were found on the path. The step's largest rise is from the adsorbed complex to the products apart.", "values": [{"quantity": "barrier", "definition": "The energy of saddle 2 less that of the adsorbed complex. It's the path's largest rise from a minimum to a later saddle. The path itself starts 0.40 eV above the latter, and no barrier between those two was calculated.", "eV": {"r²SCAN+rVV10": 0.87, "HSE06-D3(BJ)": 0.98, "rev-vdW-DF2": 0.84, "RPBE": 0.89, "ωB97M-V": 0.85}, "agreement": "The slab's 4 methods with dispersion span 0.14 eV, or 16% of r²SCAN+rVV10's value.", "zero_point_term_to_add_eV": {"r²SCAN+rVV10": 0.0}}, {"quantity": "saddle's energy from the gas", "definition": "The energy of saddle 2 less that of the reactants apart. It's negative where the saddle lies below the gas's level.", "eV": {"r²SCAN+rVV10": -1.14, "HSE06-D3(BJ)": -1.09, "rev-vdW-DF2": -0.86, "RPBE": -0.03, "ωB97M-V": -1.12}, "agreement": "The slab's 4 methods with dispersion agree on the sign, and span 0.28 eV, or 25% of r²SCAN+rVV10's value.", "zero_point_term_to_add_eV": {"r²SCAN+rVV10": 0.04}}, {"quantity": "reverse barrier", "definition": "The energy of saddle 2 less that of the path's end. It's the largest such rise on the way back from the path's end.", "eV": {"r²SCAN+rVV10": 0.69, "HSE06-D3(BJ)": 0.72, "rev-vdW-DF2": 0.67, "RPBE": 0.75, "ωB97M-V": 0.67}, "agreement": "The slab's 4 methods with dispersion span 0.05 eV, or 7% of r²SCAN+rVV10's value.", "zero_point_term_to_add_eV": {"r²SCAN+rVV10": -0.01}}, {"quantity": "largest rise", "definition": "Each method's own largest rise from one state to a later one, between the reactants and the products, among the states that it calculated. In r²SCAN+rVV10 it's from the adsorbed complex to the products apart.", "eV": {"r²SCAN+rVV10": 2.01, "HSE06-D3(BJ)": 2.03, "rev-vdW-DF2": 1.7, "RPBE": 0.99, "ωB97M-V": 1.95}, "agreement": "The slab's 4 methods with dispersion span 0.33 eV, or 16% of r²SCAN+rVV10's value.", "zero_point_term_to_add_eV": {"r²SCAN+rVV10": -0.04}}, {"quantity": "adsorption energy", "definition": "The energy of the adsorbed complex less that of the reactants apart. It's negative where the gas binds. That state is a chemically bound adduct, with Al104–F101 formed. Only places near the reacting sites were searched.", "eV": {"r²SCAN+rVV10": -2.01, "HSE06-D3(BJ)": -2.06, "rev-vdW-DF2": -1.7, "RPBE": -0.92, "ωB97M-V": -1.97}, "agreement": "The slab's 4 methods with dispersion agree on the sign, and span 0.36 eV, or 18% of r²SCAN+rVV10's value. RPBE, without dispersion, has the same sign as r²SCAN+rVV10.", "zero_point_term_to_add_eV": {"r²SCAN+rVV10": 0.03}}, {"quantity": "reaction energy", "definition": "The energy of the products apart less that of the reactants apart. It's negative where the step releases energy. The surface after was relaxed from this path's end, and may not be in its lowest form.", "eV": {"r²SCAN+rVV10": 0.0, "HSE06-D3(BJ)": -0.03, "rev-vdW-DF2": 0.0, "RPBE": 0.07, "ωB97M-V": -0.02}, "agreement": "The slab's 4 methods with dispersion span 0.03 eV.", "zero_point_term_to_add_eV": {"r²SCAN+rVV10": 0.0}}, {"quantity": "reaction energy before anything leaves", "definition": "The energy of the path's end less that of the reactants apart.", "eV": {"r²SCAN+rVV10": -1.83, "HSE06-D3(BJ)": -1.81, "rev-vdW-DF2": -1.53, "RPBE": -0.79, "ωB97M-V": -1.79}, "agreement": "The slab's 4 methods with dispersion agree on the sign, and span 0.30 eV, or 16% of r²SCAN+rVV10's value. RPBE, without dispersion, has the same sign as r²SCAN+rVV10.", "zero_point_term_to_add_eV": {"r²SCAN+rVV10": 0.05}}, {"quantity": "desorption energy of what leaves", "definition": "The energy of the products apart less that of the path's end. It includes the surface's relaxation afterwards, and no barrier to it was searched for.", "eV": {"r²SCAN+rVV10": 1.83, "HSE06-D3(BJ)": 1.77, "rev-vdW-DF2": 1.53, "RPBE": 0.86, "ωB97M-V": 1.77}, "agreement": "The slab's 4 methods with dispersion agree on the sign, and span 0.30 eV, or 16% of r²SCAN+rVV10's value. RPBE, without dispersion, has the same sign as r²SCAN+rVV10.", "zero_point_term_to_add_eV": {"r²SCAN+rVV10": -0.05}}], "rate_constants": {"about": "log₁₀ of rates in s⁻¹ over one saddle at one site, by harmonic transition-state theory. Each takes its method's energies, and r²SCAN+rVV10's quantum vibrations of the atoms that the zero-point terms cover, with those under 50 cm⁻¹ raised to that. The spread is that of the methods with dispersion. It isn't the whole error, since tunnelling, other paths, anharmonic motion and the other atoms' entropy are left out. None is given where a barrier is too low for the theory, or from a molecule that the method binds by under 3kT. They haven't been checked against measurements, and aren't rates of growth or etching.", "tables": [{"of": "From the adsorbed complex over saddle 2. The molecule can desorb instead, so this doesn't rank gases by how readily they react. The products lie above this saddle, so the whole step can be far slower.", "rates": [{"celsius": 150, "log10_per_second": {"r²SCAN+rVV10": 2.0, "HSE06-D3(BJ)": 0.7, "rev-vdW-DF2": 2.3, "RPBE": 1.7, "ωB97M-V": 2.2}, "spread_in_decades": 1.6}, {"celsius": 250, "log10_per_second": {"r²SCAN+rVV10": 3.9, "HSE06-D3(BJ)": 2.9, "rev-vdW-DF2": 4.2, "RPBE": 3.8, "ωB97M-V": 4.1}, "spread_in_decades": 1.3}, {"celsius": 350, "log10_per_second": {"r²SCAN+rVV10": 5.3, "HSE06-D3(BJ)": 4.4, "rev-vdW-DF2": 5.5, "RPBE": 5.1, "ωB97M-V": 5.4}, "spread_in_decades": 1.1}]}, {"of": "Backwards from the path's end over saddle 2. The molecule can desorb instead, so this doesn't rank gases by how readily they react.", "rates": [{"celsius": 150, "log10_per_second": {"r²SCAN+rVV10": 4.2, "HSE06-D3(BJ)": 3.9, "rev-vdW-DF2": 4.5, "RPBE": 3.5, "ωB97M-V": 4.5}, "spread_in_decades": 0.6}, {"celsius": 250, "log10_per_second": {"r²SCAN+rVV10": 5.8, "HSE06-D3(BJ)": 5.6, "rev-vdW-DF2": 6.0, "RPBE": 5.2, "ωB97M-V": 6.0}, "spread_in_decades": 0.4}, {"celsius": 350, "log10_per_second": {"r²SCAN+rVV10": 6.9, "HSE06-D3(BJ)": 6.7, "rev-vdW-DF2": 7.0, "RPBE": 6.4, "ωB97M-V": 7.0}, "spread_in_decades": 0.3}]}]}, "states": {"about": "All of these are r²SCAN+rVV10's, unless a key names another method. An atom's number is its place in the cell, and a bonded neighbour is any atom within about 1.3 times the sum of the covalent radii, which at a saddle can be a mere contact. Energies count from the surface before the step, with any arriving gas far away. An imaginary wavenumber is from DFT's curvature along a direction that the optimiser's model gave, so its size is a lower limit. A slab's gap and edges are those of the whole thin slab at its k-points, surface states and underside included, so they aren't the material's own. Where a molecule has no bound empty level, its LUMO is a state of its box. The dipole is the whole cell's, and is positive where its positive end is on top. A bond is called parted once it's over a fifth longer than at first, so its atoms can still be bonded neighbours.", "in_order": [{"state": "the surface before the step", "is": "a minimum", "lengths_Å": {"F102–Al75": 1.64}, "bonded_neighbours_Å": {"Al75": "F102 1.64, O90 1.76, O77 1.79, O86 1.83", "Al84": "F101 1.64, F100 1.75, O86 1.78, O87 1.80", "F102": "Al75 1.64"}, "bader_charges_e": {"Al75": 2.59, "Al84": 2.6, "F102": -0.88}, "gap_eV": {"r²SCAN+rVV10": 4.63, "HSE06-D3(BJ)": 5.66}, "band_edges_from_the_vacuum_eV": {"r²SCAN+rVV10": {"highest_filled": -8.27, "lowest_empty": -3.63}, "HSE06-D3(BJ)": {"highest_filled": -9.13, "lowest_empty": -3.47}}, "dipole_e_Å": -1.2}, {"state": "the arriving gas", "is": "a molecule of AlCl₃", "lengths_Å": {"Al104–Cl106": 2.07}, "bonded_neighbours_Å": {"Al104": "Cl106 2.07, Cl107 2.07, Cl105 2.07", "Cl106": "Al104 2.07"}, "bader_charges_e": {"Al104": 2.44, "Cl106": -0.81}, "homo_lumo_gap_eV": {"r²SCAN+rVV10": 6.51, "HSE06-D3(BJ)": 7.14}}, {"state": "the adsorbed complex", "is": "a minimum off the path, the lowest that was found with the gas whole, which may lie at another site", "energy_eV": -2.01, "lengths_Å": {"Al104–Cl106": 2.25, "Al104–F101": 1.79, "Cl106–Al89": 2.38}, "bonded_neighbours_Å": {"Al89": "O90 1.86, O81 1.86, O78 1.88, O56 2.08, F71 1.89, Cl106 2.38", "F101": "Al84 1.79, Al104 1.79", "Al104": "F101 1.79, Cl105 2.08, Cl107 2.09, Cl106 2.25", "Cl106": "Al104 2.25, Al89 2.38"}, "bader_charges_e": {"Al89": 2.6, "F101": -0.92, "Al104": 2.51, "Cl106": -0.83, "sum over the atoms from the gas": 0.05}, "gap_eV": {"r²SCAN+rVV10": 4.25, "HSE06-D3(BJ)": 5.07}, "dipole_e_Å": -1.6, "other_bonds_since_the_reactants": "O70–Al84, Al89–Cl106 and F101–Al104 formed, and O70–Al88 parted"}, {"state": "the path's start", "is": "a minimum", "energy_eV": -1.61, "lengths_Å": {"Cl106–Al84": 2.46, "Al104–F102": 4.7, "Al104–Cl106": 2.21, "F102–Al75": 1.64}, "other_bonds_since_the_reactants": "F101–Al104 formed"}, {"state": "saddle 1", "is": "a saddle", "energy_eV": -1.15, "lengths_Å": {"Cl106–Al84": 2.29, "Al104–F102": 3.48, "Al104–Cl106": 2.27, "F102–Al75": 1.64}, "angles_deg": {"Al104–Cl106–Al84": 87, "Cl106–Al104–F102": 111, "Al75–F102–Al104": 92}, "imaginary_wavenumber_per_cm": 22, "bonded_neighbours_Å": {"Al75": "F102 1.64, O90 1.77, O77 1.80, O86 1.85", "Al84": "F100 1.73, F101 2.01, O86 1.76, O87 1.82, Cl106 2.29", "F102": "Al75 1.64", "Al104": "F101 1.77, Cl107 2.07, Cl105 2.08, Cl106 2.27", "Cl106": "Al104 2.27, Al84 2.29"}, "bader_charges_e": {"Al75": 2.6, "Al84": 2.59, "F102": -0.88, "Al104": 2.5, "Cl106": -0.82}, "gap_eV": {"r²SCAN+rVV10": 4.63, "HSE06-D3(BJ)": 5.67}, "dipole_e_Å": -1.08, "other_bonds_since_the_reactants": "F101–Al104 formed, and Al84–F101 parted"}, {"state": "intermediate 1", "is": "a minimum", "energy_eV": -1.31, "lengths_Å": {"Cl106–Al84": 2.2, "Al104–F102": 3.49, "Al104–Cl106": 2.32, "F102–Al75": 1.66}, "other_bonds_since_the_reactants": "Al75–F101 and F101–Al104 formed, and Al84–F101 parted"}, {"state": "saddle 2", "is": "a saddle", "energy_eV": -1.14, "lengths_Å": {"Cl106–Al84": 2.18, "Al104–F102": 2.56, "Al104–Cl106": 2.45, "F102–Al75": 1.69}, "angles_deg": {"Al104–Cl106–Al84": 93, "Cl106–Al104–F102": 129, "Al75–F102–Al104": 89}, "imaginary_wavenumber_per_cm": 110, "bonded_neighbours_Å": {"Al75": "F102 1.69, F101 1.92, O90 1.79, O77 1.82, O86 1.88", "Al84": "F100 1.71, O86 1.75, O87 1.78, Cl106 2.18", "F102": "Al75 1.69", "Al104": "F101 1.76, Cl105 2.07, Cl107 2.08, Cl106 2.45", "Cl106": "Al84 2.18, Al104 2.45"}, "bader_charges_e": {"Al75": 2.61, "Al84": 2.57, "F102": -0.89, "Al104": 2.51, "Cl106": -0.82}, "gap_eV": {"r²SCAN+rVV10": 4.64, "HSE06-D3(BJ)": 5.68}, "dipole_e_Å": -1.19, "other_bonds_since_the_reactants": "Al75–F101 and F101–Al104 formed, and Al84–F101 parted"}, {"state": "the path's end", "is": "a minimum", "energy_eV": -1.83, "lengths_Å": {"Cl106–Al84": 2.09, "Al104–F102": 1.79, "Al104–Cl106": 4.19, "F102–Al75": 1.83}, "bonded_neighbours_Å": {"Al75": "O90 1.78, O77 1.79, O86 1.83, F102 1.83, F101 1.88", "Al84": "F100 1.74, O86 1.78, O87 1.80, Cl106 2.09", "F102": "Al104 1.79, Al75 1.83", "Al104": "F101 1.78, F102 1.79, Cl107 2.07, Cl105 2.07", "Cl106": "Al84 2.09"}, "bader_charges_e": {"Al75": 2.61, "Al84": 2.56, "F102": -0.9, "Al104": 2.53, "Cl106": -0.82}, "gap_eV": {"r²SCAN+rVV10": 4.65, "HSE06-D3(BJ)": 5.68}, "dipole_e_Å": -1.09, "other_bonds_since_the_reactants": "Al75–F101 and F101–Al104 formed, and Al84–F101 parted"}, {"state": "the surface after the step", "is": "a minimum", "lengths_Å": {"Cl106–Al84": 2.08}, "bonded_neighbours_Å": {"Al75": "F101 1.64, O90 1.76, O77 1.79, O86 1.83", "Al84": "F100 1.75, O86 1.78, O87 1.80, Cl106 2.08", "Cl106": "Al84 2.08"}, "bader_charges_e": {"Al75": 2.59, "Al84": 2.56, "Cl106": -0.82}, "gap_eV": {"r²SCAN+rVV10": 4.63, "HSE06-D3(BJ)": 5.66}, "band_edges_from_the_vacuum_eV": {"r²SCAN+rVV10": {"highest_filled": -8.24, "lowest_empty": -3.61}, "HSE06-D3(BJ)": {"highest_filled": -9.1, "lowest_empty": -3.44}}, "dipole_e_Å": -1.19, "other_bonds_since_the_reactants": "Al75–F101 formed, and Al84–F101 parted"}, {"state": "the leaving gas", "is": "a molecule of AlCl₂F", "lengths_Å": {"Al104–F102": 1.63}, "bonded_neighbours_Å": {"F102": "Al104 1.63", "Al104": "F102 1.63, Cl105 2.06, Cl107 2.06"}, "bader_charges_e": {"F102": -0.87, "Al104": 2.5}, "homo_lumo_gap_eV": {"r²SCAN+rVV10": 6.72, "HSE06-D3(BJ)": 7.36}}]}, "structures": {"about": "Positions in Å of the reacting groups and the atoms that hold them, with the vacuum along +z. The minima and saddles are r²SCAN+rVV10's. The slab is periodic in its plane, so two bonded atoms may be printed a cell apart.", "the path's start": "Al75 9.29 2.68 15.97; O77 10.37 2.65 14.54; Al84 7.84 0.10 15.82; O86 7.66 1.88 15.76; O87 6.61 -0.66 14.77; O90 8.64 4.25 15.48; F100 9.43 0.32 15.07; F101 8.56 -1.37 16.65; F102 9.94 2.23 17.41; Al104 7.76 -1.88 18.14; Cl105 6.84 -3.77 17.81; Cl106 6.50 -0.09 17.87; Cl107 9.04 -1.77 19.77", "saddle 1": "Al75 9.32 2.78 16.09; O77 10.34 2.59 14.62; Al84 7.98 0.15 15.66; O86 7.73 1.89 15.83; O87 6.62 -0.64 14.76; O90 8.59 4.24 15.43; F100 9.15 0.23 14.39; F101 9.65 0.47 16.74; F102 9.99 2.94 17.58; Al104 9.63 -0.46 18.25; Cl105 11.11 -1.91 18.16; Cl106 7.66 -1.24 17.45; Cl107 9.28 0.65 19.96", "saddle 2": "Al75 9.38 2.79 16.11; O77 10.37 2.64 14.60; Al84 7.93 0.17 15.62; O86 7.75 1.90 15.82; O87 6.59 -0.66 14.78; O90 8.59 4.24 15.40; F100 9.26 0.24 14.54; F101 10.04 1.13 16.79; F102 9.82 3.28 17.66; Al104 9.56 0.86 18.47; Cl105 11.19 0.13 19.50; Cl106 8.33 -0.99 17.43; Cl107 7.91 1.70 19.42", "the path's end": "Al75 9.36 2.76 16.05; O77 10.38 2.66 14.58; Al84 7.92 0.13 15.71; O86 7.76 1.90 15.85; O87 6.60 -0.64 14.76; O90 8.60 4.24 15.41; F100 9.33 0.27 14.69; F101 10.25 1.36 16.93; F102 9.93 3.53 17.60; Al104 10.78 2.18 18.42; Cl105 12.84 2.43 18.40; Cl106 8.24 -1.00 17.44; Cl107 9.74 1.59 20.10"}, "notes_on_the_results": {"doubts": ["In the adsorbed complex, from which the barrier counts, the gas is bonded to Al89 and F101 and not to the reacting site. In r²SCAN+rVV10 0.40 eV of that value is its move from there to the path's start."]}, "run_times": ["search for a molecule's low forms with the learned potential OrbMol-v2, 2 runs (4 atoms): 10 to 14 s each on 8 vCPUs (AMD EPYC).", "search for the step's paths with the learned potential PET-MAD and D3(BJ) (107 atoms): 7,132 s on 16 vCPUs (AMD EPYC).", "r²SCAN+rVV10 relaxation, with the learned potential PET-MAD choosing the steps, 10 runs (103 to 107 atoms): 36 to 205 s each on 16 vCPUs (AMD EPYC, Intel Xeon).", "r²SCAN+rVV10 single point, with a search for lower electronic states, 15 runs (103 to 107 atoms): 40 to 205 s each on 16 vCPUs (AMD EPYC, AMD EPYC 9755, Intel Xeon).", "r²SCAN+rVV10 relaxation of a molecule in the DFT code, with the learned potential PET-MAD choosing the steps, 3 runs (4 atoms): 24 to 41 s each on 8 vCPUs (Intel Xeon).", "r²SCAN+rVV10 single point of a molecule in the DFT code, with a search for lower electronic states, 5 runs (4 atoms): 20 to 39 s each on 8 vCPUs (AMD EPYC, Intel Xeon).", "r²SCAN+rVV10 search for saddles and their ends in the DFT code, with the learned potential PET-MAD choosing the steps (107 atoms): 2,337 s on 16 vCPUs (Intel Xeon).", "rev-vdW-DF2 single point of a molecule in the DFT code, with a search for lower electronic states, 4 runs (4 atoms): 22 to 26 s each on 8 vCPUs (AMD EPYC, Intel Xeon).", "RPBE single point of a molecule in the DFT code, with a search for lower electronic states, 4 runs (4 atoms): 10 to 17 s each on 8 vCPUs (AMD EPYC).", "HSE06-D3(BJ) single point of a molecule in the DFT code, with a search for lower electronic states, 4 runs (4 atoms): 23 to 32 s each on 8 vCPUs (AMD EPYC, Intel Xeon).", "ωB97M-V single point of a molecule in the DFT code, with a search for lower electronic states, 4 runs (4 atoms): 54 to 67 s each on 8 vCPUs (AMD EPYC, AMD EPYC 9755, Intel Xeon).", "rev-vdW-DF2 single point, with a search for lower electronic states, 3 runs (103 atoms): 38 to 57 s each on 16 vCPUs (AMD EPYC).", "RPBE single point, with a search for lower electronic states, 3 runs (103 atoms): 21 to 41 s each on 16 vCPUs (AMD EPYC, Intel Xeon).", "HSE06-D3(BJ) single point, with a search for lower electronic states, 3 runs (103 atoms): 11 to 14 s each on one H200.", "ωB97M-V single point, with a search for lower electronic states, 3 runs (103 atoms): 21 to 22 s each on one H200.", "rev-vdW-DF2 single points on 5 structures in the DFT code, with a search for lower electronic states (107 atoms): 200 s on 16 vCPUs (AMD EPYC).", "RPBE single points on 5 structures in the DFT code, with a search for lower electronic states (107 atoms): 205 s on 16 vCPUs (Intel Xeon).", "HSE06-D3(BJ) single points on 5 structures in the DFT code, with a search for lower electronic states (107 atoms): 62 s on one H100.", "ωB97M-V single points on 5 structures in the DFT code, with a search for lower electronic states (107 atoms): 129 s on one H100.", "r²SCAN+rVV10 force constants by finite differences in the DFT code, 6 runs (103 to 107 atoms): 464 to 1,243 s each on 16 vCPUs (AMD EPYC, Intel Xeon, Intel Xeon 6975P-C).", "r²SCAN+rVV10 force constants by finite differences in the DFT code, 2 runs (4 atoms): 98 to 134 s each on 8 vCPUs (AMD EPYC, Intel Xeon).", "search for bound states with the learned potential PET-MAD and D3(BJ) (107 atoms): 255 s on 16 vCPUs (Intel Xeon).", "search for low forms with the learned potential PET-MAD and D3(BJ) (103 atoms): 1,075 s on 16 vCPUs (AMD EPYC).", "r²SCAN+rVV10 relaxation of a molecule in the DFT code, with the learned potential OrbMol-v2 choosing the steps, 2 runs (4 atoms): 14 to 15 s each on 16 vCPUs (AMD EPYC)."]}